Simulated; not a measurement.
{"material": "AgMg(110) on Ta₂C(01−11) (anti-CdI₂ structure)", "family": "metal films on conducting carbides and nitrides", "design": {"metal": "AgMg(110)", "substrate": "Ta2C(01-11)"}, "interface": "AgMg(110) on Ta₂C(01−11) (anti-CdI₂ structure)", "metal_structure": "caesium chloride", "model": "A clean film on a clean face, at 0 K. It is strained to a common cell with at least six of its atoms to a layer, and never to a smaller one or a multiple of that, even where the two lattices match, so it usually meets the face at many different sites. The work of adhesion is the work to part them, or twice the metal's surface energy if that is less. The contact angle follows from it by the Young–Dupré equation.", "method": "r²SCAN+rVV10 with PAW at 450 eV, in the DFT code. The learned potential PET-MAD searched for the face's reconstruction and the film's placing, and DFT relaxed the lowest that it found, with the ceramic's lower half held and the film's outer layers rigid. There is no dipole correction. Each material's crystal and surface energy, and an insulator's band edges, were calculated once beforehand, and aren't among this design's timed runs.", "check_against_measurements": {"summary": "The work of adhesion was compared with published wetting, mostly read at second hand (Samsonov 1980, Xiao 1996, Nicholas 1998, Frage 2002, and others). Nearly all is of liquid drops, whose works were divided by 0.78, the median ratio of the liquids' measured tensions to the calculated surface energies. Only six pairs on these crystals were scored, too few for a verdict. Changes between Ag, Cu, Co and Ni on TiN were 0.89 J/m² off, against 1.68 for predicting none. The one change of substrate was 2.7 J/m² off, against a single doubtful angle for Co on ZrN, so the least change is supported only for a change of metal. On TiN and TiC, Ag, Cu, Co and Sn came out 0.5 to 1.2 J/m² too high. Pairs that reacted in the laboratory or were disputed were left out, though some are allowed here, such as Co on TiC. The angle was not scored, and the height is unchecked. Those six are all on the rock salt structure. Two that were found later, Cu on Mo₂C and Ag on Ti₂SnC, were missed by 0.1 and 0.2 J/m². The second was calculated to wet fully, so its value is just twice silver's surface energy. The other structures are unchecked, as are films of Sb, Bi and compounds.", "properties": {"work of adhesion": {"bar": "missed, with an error in a change of 1.30 J/m² where at most 0.45 was allowed, on 4 independent changes where 8 were needed", "least_change_taken_as_resolved": "1.5 J/m²"}}}, "warnings": ["The film is perfectly ordered, and none of its elements is let gather at a face. Its contact angle is only formal."], "work_of_adhesion_J_per_m2": 2.18, "work_to_part_J_per_m2": 2.33, "work_to_part_before_sides_relax_J_per_m2": 2.65, "work_to_part_by_PET_MAD_J_per_m2": 2.12, "given_back_as_sides_relax_J_per_m2": {"film": 0.22, "ceramic": 0.1}, "contact_angle_degrees": 0, "metal_surface_energy_J_per_m2": 1.09, "ceramic_surface_energy_mean_of_both_faces_J_per_m2": 3.0, "first_layer_above_highest_ceramic_atom_angstrom": 2.26, "first_layer_to_nearest_ceramic_atom": {"Ag–Ta": {"least_angstrom": 2.79, "mean_angstrom": 2.93, "film_atoms": 6, "film_atoms_near_the_least": 6, "near_means_within_angstrom": 0.35}, "Ag–C": {"least_angstrom": 2.43, "mean_angstrom": 3.14, "film_atoms": 6, "film_atoms_near_the_least": 2, "near_means_within_angstrom": 0.35}, "Mg–Ta": {"least_angstrom": 2.85, "mean_angstrom": 2.95, "film_atoms": 6, "film_atoms_near_the_least": 6, "near_means_within_angstrom": 0.35}, "Mg–C": {"least_angstrom": 2.32, "mean_angstrom": 3.06, "film_atoms": 6, "film_atoms_near_the_least": 3, "near_means_within_angstrom": 0.35}}, "in_the_top_angstrom_of_a_cell_of_the_bare_face": "1 C and 2 Ta", "area_angstrom2": 87.1, "film_principal_strains": [-0.0135, -0.0367], "angle_as_laid_between_film_shortest_in_plane_bond_and_face_shortest_repeat_degrees": 19.9, "k_mesh": [3, 3, 1], "crystals": ["Ta₂C is indexed in P-3m1, with a = 3.103 Å, c = 4.933 Å, as DFT relaxed it. It started from the Crystallography Open Database's entry 8101059, which PET-MAD relaxed first.", "AgMg is indexed in Pm-3m, with a = 3.288 Å, as DFT relaxed it. It started from the Crystallography Open Database's entry 1509456, which PET-MAD relaxed first."], "structure_relaxed_by_PET_MAD": {"cell_angstrom": [[-7.757, 5.617, 0.0], [-7.757, -5.617, 0.0], [0.0, 0.0, 27.919]], "elements": ["Ta", "Ta", "Ta", "Ta", "Ta", "C", "C", "C", "C", "C", "Ta", "Ta", "Ta", "Ta", "Ta", "Ta", "Ta", "Ta", "Ta", "Ta", "C", "C", "C", "C", "C", "Ta", "Ta", "Ta", "Ta", "Ta", "Ta", "Ta", "Ta", "Ta", "Ta", "C", "C", "C", "C", "C", "Ta", "Ta", "Ta", "Ta", "Ta", "Ta", "Ta", "Ta", "Ta", "Ta", "C", "C", "C", "C", "C", "Ta", "Ta", "Ta", "Ta", "Ta", "Mg", "Mg", "Mg", "Mg", "Mg", "Mg", "Ag", "Ag", "Ag", "Ag", "Ag", "Ag", "Mg", "Mg", "Mg", "Mg", "Mg", "Mg", "Ag", "Ag", "Ag", "Ag", "Ag", "Ag", "Mg", "Mg", "Mg", "Mg", "Mg", "Mg", "Ag", "Ag", "Ag", "Ag", "Ag", "Ag", "Mg", "Mg", "Mg", "Mg", "Mg", "Mg", "Ag", "Ag", "Ag", "Ag", "Ag", "Ag"], "positions_angstrom": [[-10.86, 1.054, 5.564], [-7.757, 1.054, 5.564], [-4.654, 1.054, 5.564], [-1.551, 1.054, 5.564], [-13.962, 1.054, 5.564], [-4.654, -3.072, 5.5], [-9.308, 2.546, 5.5], [-6.205, 2.546, 5.5], [-10.86, -3.072, 5.5], [-7.757, -3.072, 5.5], [-3.103, -1.592, 5.847], [-7.757, 4.025, 5.847], [-12.411, -1.592, 5.847], [-9.308, -1.592, 5.847], [-6.206, -1.592, 5.847], [-4.654, -3.292, 7.819], [-9.309, 2.325, 7.819], [-6.206, 2.325, 7.819], [-10.86, -3.292, 7.819], [-7.757, -3.292, 7.819], [-3.103, -1.761, 7.987], [-7.757, 3.856, 7.987], [-12.411, -1.761, 7.987], [-9.308, -1.761, 7.987], [-6.206, -1.761, 7.987], [-4.654, -0.232, 8.174], [-1.551, -0.232, 8.174], [-13.963, -0.232, 8.174], [-10.86, -0.232, 8.174], [-7.757, -0.232, 8.174], [-3.096, -1.994, 10.17], [-7.762, 3.623, 10.196], [-12.412, -1.995, 10.188], [-9.321, -1.997, 10.175], [-6.208, -2.014, 10.189], [-4.66, -0.476, 10.376], [-1.547, -0.459, 10.396], [-13.967, -0.46, 10.396], [-10.869, -0.461, 10.396], [-7.758, -0.475, 10.371], [-12.42, 1.064, 10.507], [-9.309, 1.048, 10.507], [-6.21, 1.044, 10.51], [-3.112, 1.047, 10.492], [-7.762, -4.554, 10.542], [-4.647, -0.649, 12.524], [-1.574, -0.623, 12.573], [-13.956, -0.61, 12.526], [-10.856, -0.631, 12.579], [-7.774, -0.638, 12.506], [-12.41, 0.905, 12.714], [-9.279, 0.895, 12.749], [-6.224, 0.838, 12.753], [-3.13, 0.886, 12.717], [-7.785, -4.717, 12.796], [-10.83, 2.358, 12.783], [-7.729, 2.37, 12.848], [-4.695, 2.341, 12.825], [-9.369, -3.239, 12.796], [-6.208, -3.255, 12.999], [-19.1, 3.544, 15.264], [-14.116, -0.722, 15.542], [-16.925, -4.688, 15.073], [-16.381, 1.018, 15.24], [-19.354, -2.11, 15.308], [-21.747, -0.451, 15.088], [-11.89, 0.71, 15.108], [-14.06, 2.305, 15.814], [-16.65, -1.864, 15.182], [-16.375, 3.835, 15.188], [-19.112, 0.7, 15.172], [-14.014, -3.35, 15.439], [-10.186, -0.575, 17.668], [-12.712, 1.208, 17.814], [-15.386, -2.47, 17.758], [-15.432, 3.228, 17.848], [-17.932, -0.588, 17.633], [-20.494, 1.218, 17.682], [-12.744, -1.614, 17.77], [-15.36, 0.386, 17.786], [-17.941, -3.388, 17.528], [-17.932, 2.216, 17.494], [-20.553, -1.557, 17.778], [-23.135, 0.373, 17.447], [-19.246, 3.135, 20.094], [-14.074, -0.61, 20.094], [-16.66, -4.354, 20.094], [-16.66, 1.263, 20.094], [-19.246, -2.482, 20.094], [-21.831, -0.61, 20.094], [-11.488, 0.327, 20.094], [-14.074, 2.199, 20.094], [-16.66, -1.546, 20.094], [-16.66, 4.071, 20.094], [-19.246, 0.327, 20.094], [-14.074, -3.418, 20.094], [-10.196, -0.61, 22.419], [-12.781, 1.263, 22.419], [-15.367, -2.482, 22.419], [-15.367, 3.135, 22.419], [-17.953, -0.61, 22.419], [-20.538, 1.263, 22.419], [-12.781, -1.546, 22.419], [-15.367, 0.327, 22.419], [-17.953, -3.418, 22.419], [-17.953, 2.199, 22.419], [-20.538, -1.546, 22.419], [-23.124, 0.327, 22.419]]}, "structure_relaxed_by_DFT": {"cell_angstrom": [[-7.757, 5.617, 0.0], [-7.757, -5.617, 0.0], [0.0, 0.0, 27.919]], "elements": ["Ta", "Ta", "Ta", "Ta", "Ta", "C", "C", "C", "C", "C", "Ta", "Ta", "Ta", "Ta", "Ta", "Ta", "Ta", "Ta", "Ta", "Ta", "C", "C", "C", "C", "C", "Ta", "Ta", "Ta", "Ta", "Ta", "Ta", "Ta", "Ta", "Ta", "Ta", "C", "C", "C", "C", "C", "Ta", "Ta", "Ta", "Ta", "Ta", "Ta", "Ta", "Ta", "Ta", "Ta", "C", "C", "C", "C", "C", "Ta", "Ta", "Ta", "Ta", "Ta", "Mg", "Mg", "Mg", "Mg", "Mg", "Mg", "Ag", "Ag", "Ag", "Ag", "Ag", "Ag", "Mg", "Mg", "Mg", "Mg", "Mg", "Mg", "Ag", "Ag", "Ag", "Ag", "Ag", "Ag", "Mg", "Mg", "Mg", "Mg", "Mg", "Mg", "Ag", "Ag", "Ag", "Ag", "Ag", "Ag", "Mg", "Mg", "Mg", "Mg", "Mg", "Mg", "Ag", "Ag", "Ag", "Ag", "Ag", "Ag"], "positions_angstrom": [[-10.86, 1.054, 5.564], [-7.757, 1.054, 5.564], [-4.654, 1.054, 5.564], [-1.551, 1.054, 5.564], [-13.962, 1.054, 5.564], [-4.654, -3.072, 5.5], [-9.308, 2.546, 5.5], [-6.205, 2.546, 5.5], [-10.86, -3.072, 5.5], [-7.757, -3.072, 5.5], [-3.103, -1.592, 5.847], [-7.757, 4.025, 5.847], [-12.411, -1.592, 5.847], [-9.308, -1.592, 5.847], [-6.206, -1.592, 5.847], [-4.654, -3.292, 7.819], [-9.309, 2.325, 7.819], [-6.206, 2.325, 7.819], [-10.86, -3.292, 7.819], [-7.757, -3.292, 7.819], [-3.103, -1.761, 7.987], [-7.757, 3.856, 7.987], [-12.411, -1.761, 7.987], [-9.308, -1.761, 7.987], [-6.206, -1.761, 7.987], [-4.654, -0.232, 8.174], [-1.551, -0.232, 8.174], [-13.963, -0.232, 8.174], [-10.86, -0.232, 8.174], [-7.757, -0.232, 8.174], [-3.098, -1.997, 10.148], [-7.759, 3.623, 10.168], [-12.417, -1.993, 10.157], [-9.32, -2.0, 10.154], [-6.21, -2.011, 10.155], [-4.657, -0.468, 10.338], [-1.552, -0.451, 10.365], [-13.97, -0.444, 10.364], [-10.871, -0.454, 10.365], [-7.763, -0.47, 10.34], [-12.421, 1.085, 10.501], [-9.306, 1.067, 10.492], [-6.209, 1.057, 10.485], [-3.118, 1.069, 10.479], [-7.764, -4.532, 10.523], [-4.653, -0.653, 12.471], [-1.576, -0.609, 12.525], [-13.969, -0.604, 12.487], [-10.853, -0.626, 12.525], [-7.773, -0.634, 12.472], [-12.418, 0.904, 12.715], [-9.277, 0.882, 12.73], [-6.22, 0.822, 12.737], [-3.144, 0.878, 12.714], [-7.786, -4.714, 12.781], [-10.817, 2.352, 12.77], [-7.719, 2.359, 12.827], [-4.713, 2.342, 12.815], [-9.384, -3.24, 12.793], [-6.214, -3.25, 12.972], [-19.064, 3.526, 15.227], [-14.087, -0.727, 15.507], [-16.899, -4.7, 15.044], [-16.358, 0.977, 15.188], [-19.361, -2.102, 15.25], [-21.734, -0.437, 15.046], [-11.858, 0.698, 15.067], [-14.052, 2.267, 15.763], [-16.66, -1.871, 15.096], [-16.339, 3.824, 15.113], [-19.081, 0.676, 15.102], [-14.002, -3.344, 15.387], [-10.164, -0.575, 17.594], [-12.687, 1.201, 17.764], [-15.379, -2.469, 17.691], [-15.426, 3.238, 17.787], [-17.92, -0.59, 17.552], [-20.465, 1.226, 17.605], [-12.726, -1.608, 17.738], [-15.344, 0.38, 17.759], [-17.931, -3.385, 17.469], [-17.899, 2.212, 17.456], [-20.559, -1.554, 17.718], [-23.104, 0.375, 17.443], [-19.236, 3.138, 20.034], [-14.064, -0.607, 20.034], [-16.65, -4.352, 20.034], [-16.65, 1.266, 20.034], [-19.236, -2.479, 20.034], [-21.821, -0.607, 20.034], [-11.478, 0.329, 20.034], [-14.064, 2.202, 20.034], [-16.65, -1.543, 20.034], [-16.65, 4.074, 20.034], [-19.236, 0.329, 20.034], [-14.064, -3.416, 20.034], [-10.186, -0.607, 22.359], [-12.771, 1.266, 22.359], [-15.357, -2.479, 22.359], [-15.357, 3.138, 22.359], [-17.943, -0.607, 22.359], [-20.528, 1.266, 22.359], [-12.771, -1.543, 22.359], [-15.357, 0.329, 22.359], [-17.943, -3.416, 22.359], [-17.943, 2.202, 22.359], [-20.528, -1.543, 22.359], [-23.114, 0.329, 22.359]]}, "work_of_adhesion_is_capped": "The calculated work to part is larger than the metal's own work of cohesion, so the work of adhesion is the latter. The work to part is the interface's, and a margin of under about 0.1 J/m² doesn't settle which would break first.", "run_times": ["search of a film's placings with PET-MAD (108 atoms): 77 s on 16 vCPUs (AMD EPYC).", "r²SCAN+rVV10 relaxation of a slab, 5 runs (48 to 108 atoms): 33 to 1,130 s each on 16 vCPUs (AMD EPYC, Intel Xeon)."]}